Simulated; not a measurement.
{"material": "amorphous Ni₇₁Hf₁₅Al₁₄", "nominal_atomic_percent": {"Al": 14.0, "Hf": 15.0, "Ni": 71.0}, "how_its_cells_were_made": "The learned potential PET-MAD-S 1.6 cooled 6 melts of about 100 atoms (starting temperature 2100 to 2500 K) at 23 to 27 K/ps, with its pressure corrected to DFT's, to 45% of their starting temperature, and then to 300 K in a few ps. VASP, in r²SCAN at one k-point, with collinear spin from a ferromagnetic start, then relaxed each glass's atoms and volume at 0 K. So fast a quench leaves more disorder than a real glass has, and the composition may really crystallise or unmix.", "cell": "Number 3 of 6. One cell's values scatter about the glass's.", "atoms_in_the_cell": {"Al": 14, "Hf": 15, "Ni": 71}, "structure": {"method": "A learned potential's quench, relaxed in r²SCAN by VASP.", "cubic_cell_side_angstrom": 10.742, "positions_angstrom": {"Al": [[5.43, 5.45, 1.0], [5.06, 5.1, 3.7], [8.36, 8.4, 9.83], [0.4, 2.45, 6.51], [4.93, 8.36, 1.8], [2.39, 5.49, 7.93], [3.92, 8.8, 5.81], [4.94, 1.18, 2.91], [7.46, 0.79, 6.49], [8.59, 10.04, 2.57], [10.55, 4.45, 8.26], [9.18, 1.84, 4.77], [10.24, 10.63, 9.39], [1.6, 1.49, 10.47]], "Hf": [[1.9, 5.02, 3.77], [1.87, 0.55, 2.56], [5.87, 9.8, 9.99], [2.77, 0.8, 5.5], [4.25, 3.32, 9.85], [9.72, 4.24, 0.34], [6.49, 9.1, 4.31], [4.69, 7.19, 8.02], [9.91, 7.45, 1.22], [10.37, 7.21, 5.07], [1.05, 9.34, 7.08], [5.31, 2.66, 5.38], [8.05, 1.81, 9.33], [6.73, 5.09, 6.54], [7.77, 2.05, 1.91]], "Ni": [[7.43, 3.51, 4.23], [6.24, 3.01, 7.98], [4.06, 9.91, 3.63], [2.03, 3.19, 8.11], [0.37, 6.85, 7.58], [3.66, 7.38, 3.88], [2.73, 3.34, 5.81], [1.91, 9.12, 4.52], [8.56, 7.85, 3.43], [3.48, 2.05, 1.15], [2.5, 8.96, 2.06], [9.43, 6.39, 9.23], [3.32, 6.64, 1.7], [7.05, 0.86, 4.13], [3.74, 8.49, 10.41], [0.94, 2.57, 4.19], [1.2, 7.27, 2.96], [2.14, 7.12, 5.95], [10.01, 5.64, 2.95], [10.6, 2.27, 8.98], [9.8, 3.3, 2.76], [9.13, 5.71, 6.82], [1.58, 7.7, 0.43], [0.9, 4.93, 6.15], [8.59, 3.06, 6.85], [1.11, 5.47, 1.33], [3.77, 0.76, 9.68], [7.93, 5.81, 4.39], [3.34, 2.86, 3.48], [0.4, 0.25, 5.03], [1.69, 0.81, 8.05], [5.81, 7.3, 10.33], [5.88, 5.21, 9.16], [8.29, 10.54, 0.26], [0.91, 6.02, 9.79], [9.75, 4.25, 4.98], [10.05, 1.6, 0.6], [9.39, 8.58, 7.49], [5.59, 7.01, 5.35], [4.32, 4.24, 7.45], [3.29, 4.35, 1.47], [1.66, 3.9, 10.33], [10.21, 0.93, 2.84], [5.79, 1.48, 0.25], [6.34, 10.39, 1.9], [6.41, 6.8, 2.83], [7.37, 8.3, 1.25], [0.26, 9.93, 0.91], [9.77, 0.58, 7.1], [1.91, 9.89, 9.84], [10.69, 9.29, 3.26], [3.79, 5.52, 5.62], [7.88, 7.66, 5.95], [2.32, 7.77, 8.68], [6.18, 9.06, 7.08], [0.05, 8.33, 9.53], [5.78, 0.69, 8.16], [6.92, 3.7, 0.04], [1.22, 3.0, 1.79], [3.9, 1.85, 7.52], [3.7, 9.9, 7.91], [7.72, 6.05, 0.07], [3.46, 5.91, 10.15], [7.31, 7.05, 8.2], [5.19, 0.15, 5.82], [7.91, 10.17, 8.37], [7.75, 4.77, 2.16], [8.12, 4.48, 8.82], [4.02, 10.51, 1.07], [9.02, 9.76, 5.18], [5.51, 3.36, 2.17]]}}, "density": {"method": "The volume that VASP's r²SCAN gave after the learned potential's quench.", "known_error": "Against 31 measured amorphous metals it was 3% high on average, and its root-mean-square error in a change was 9%.", "g_per_cm3": 9.68}}